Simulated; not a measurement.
{"material": "6 layers of WS₂, stacked as AbA BcB CaC BcB CaC AbA", "series": ["6 layers of WS₂: the stacking changes"], "method": "Plane-wave PAW DFT in VASP, with static nuclei and a dipole correction, for a free-standing stack. It's relaxed in r²SCAN+rVV10 at 380 eV and 12×12 k-points, and again in each of rev-vdW-DF2, optB86b-vdW and LDA, on that method's own lattice. The lattice is the lone layer's. HSE06-D3(BJ) gives single points on the r²SCAN+rVV10 structures, at 350 eV and 6×6 k-points. Levels are generalised Kohn–Sham ones, on the mesh and the lines of symmetry, or for HSE06 on its mesh and at the main method's edges and valleys. Spin–orbit coupling is left out unless it's named, and starts with spin were tried in r²SCAN+rVV10. Each layer's type of structure is assumed, and it may never have been made in that form. The stacking is chosen, and keeps its threefold symmetry. It needn't be the lowest. The FFT grids are set by hand, so that compared runs share them, and VASP warns wherever one is under its accurate size.", "definitions": "A stacking's letters are its planes' sites from the bottom, with capitals for the anions and a space between layers. Two layers are parallel if the sites run the same way from the first plane of each to its second. The binding energy is against the layers alone on the same lattice, per area of one interface, and a spacing is between the facing planes of atoms. The potential's step is the electrostatic potential in the vacuum above less that below, and so is positive where the dipole points up. An electron's vacuum level is that much higher below than above. The polarisation is the dipole per area, which is ε₀ times the step. The moved electrons are those that cross the middle of a gap as the layers are put together.", "known_errors": ["Against measurements, r²SCAN+rVV10's mean absolute error, as a share of their mean, is 16% for the steps of BN's and four dichalcogenides' parallel stacks of 2 to 6 layers (chiefly Wang et al., arXiv:2108.07659, and Cao et al., arXiv:2407.20303; 14 values, mostly too low; 18% in changes between like cases, with 13 of 16 the right way; mark met); 0.3% for hexagonal layers' lattice constants, against their bulk crystals' (11 values, mostly too high; 2.2% in changes between like cases, with 53 of 53 the right way; mark met); 1.6% for the distances between layers' middles, against their bulk crystals' (13 values, mostly too high; 3.4% in changes between like cases, with 67 of 67 the right way; mark met). The marks are our own, and were set beforehand.", "r²SCAN+rVV10's steps are 10% off measured ones in bilayers and 20% in thicker stacks, for BN and dichalcogenides. It puts MoS₂'s above those of WS₂, MoSe₂ and WSe₂, where the one study of all four puts it lowest.", "The LDA has no long-range dispersion. Its binding energies in an early sample of bilayers differ from r²SCAN+rVV10's by 34% (144 cases, mostly below, and 50% at worst).", "Band edges and gaps weren't checked against measurements. These methods' gaps, HSE06's included, are usually under a free layer's quasiparticle gap."], "layers": [{"layer": "WS₂", "structure": "trigonal prismatic (H)", "r²SCAN+rVV10": {"own_lattice_constant_A": 3.173, "strain_percent": 0.0, "size_of_its_own_step_V": 0.0}}], "each_layer_against_the_one_below": ["parallel", "parallel", "parallel", "parallel", "parallel"], "lattice_constant_A": {"r²SCAN+rVV10": 3.173, "rev-vdW-DF2": 3.17, "optB86b-vdW": 3.168, "LDA": 3.131}, "binding_energy_meV_per_A2": {"r²SCAN+rVV10": 22.39, "LDA": 12.09}, "spacings_from_the_bottom_A": {"r²SCAN+rVV10": [3.131, 3.119, 3.118, 3.12, 3.131], "rev-vdW-DF2": [3.051, 3.05, 3.051, 3.051, 3.051], "optB86b-vdW": [3.067, 3.065, 3.065, 3.066, 3.067], "LDA": [2.934, 2.94, 2.944, 2.942, 2.934]}, "potential's_step_mV": {"r²SCAN+rVV10": -162.6, "rev-vdW-DF2": -183.1, "optB86b-vdW": -172.5, "LDA": -239.3, "HSE06-D3(BJ)": -145.8}, "methods_agree_on_its_sign": "yes", "polarisation_pC_per_m": {"r²SCAN+rVV10": -1.44, "rev-vdW-DF2": -1.621, "optB86b-vdW": -1.527, "LDA": -2.119, "HSE06-D3(BJ)": -1.291}, "rise_of_the_mean_potential_at_the_atoms_from_each_layer_to_the_next_mV": {"r²SCAN+rVV10": [-46.4, -54.3, 54.6, -55.2, -60.6], "rev-vdW-DF2": [-52.3, -60.1, 59.9, -60.8, -68.8], "rev-vdW-DF2 with spin–orbit coupling": [-51.7, -59.6, 59.2, -60.3, -68.4], "optB86b-vdW": [-49.6, -56.7, 56.5, -57.4, -64.3], "LDA": [-67.1, -77.9, 76.7, -78.0, -91.3], "HSE06": [-41.6, -48.8, 48.9, -49.5, -54.4]}, "electrons_moved_up_across_each_gap_1e12_per_cm2": {"r²SCAN+rVV10": [1.64, 1.71, -1.74, 1.72, 1.7]}, "gap_eV": {"r²SCAN+rVV10": 1.223, "rev-vdW-DF2": 1.048, "rev-vdW-DF2 with spin–orbit coupling": 0.92, "optB86b-vdW": 1.079, "LDA": 0.918, "HSE06": 1.63}, "valence_and_conduction_edges_against_the_vacuum_above_eV": {"r²SCAN+rVV10": [-5.381, -4.158], "rev-vdW-DF2": [-5.429, -4.381], "rev-vdW-DF2 with spin–orbit coupling": [-5.423, -4.504], "optB86b-vdW": [-5.393, -4.314], "LDA": [-5.371, -4.452], "HSE06": [-5.575, -3.945]}, "their_places": {"r²SCAN+rVV10": ["Γ, with 2%, 12%, 27%, 29%, 24% and 7% on the layers from the bottom", "0.53 of the way from Γ to K, with 14%, 25%, 23%, 25%, 11% and 2% on the layers from the bottom"], "rev-vdW-DF2 with spin–orbit coupling": ["Γ, with 1%, 10%, 26%, 29%, 26% and 8% on the layers from the bottom", "0.53 of the way from Γ to K, with 18%, 26%, 21%, 24%, 10% and 2% on the layers from the bottom"], "HSE06": ["Γ, with 2%, 12%, 28%, 30%, 22% and 6% on the layers from the bottom", "K, with 100%, 0%, 0%, 0%, 0% and 0% on the layers from the bottom"]}, "r²SCAN+rVV10_structure": {"cell_A": [[2.7482, -1.5867, 0.0], [2.7482, 1.5867, 0.0], [0.0, 0.0, 49.0]], "fractional_positions": {"S": "0.0000 0.0000 0.1490; 0.0000 0.0000 0.2129; 0.3333 0.3333 0.2768; 0.3333 0.3333 0.3407; 0.6667 0.6667 0.4043; 0.6667 0.6667 0.4682; 0.3333 0.3333 0.5318; 0.3333 0.3333 0.5957; 0.6667 0.6667 0.6593; 0.6667 0.6667 0.7232; 0.0000 0.0000 0.7871; 0.0000 0.0000 0.8510", "W": "0.3333 0.3333 0.1810; 0.6667 0.6667 0.3087; 0.0000 0.0000 0.4363; 0.6667 0.6667 0.5637; 0.0000 0.0000 0.6913; 0.3333 0.3333 0.8190"}}, "run_times": ["r²SCAN+rVV10 relaxation in VASP, 3 runs (3 atoms): 62 to 104 s each on 8 vCPUs (AMD EPYC).", "r²SCAN+rVV10 relaxation in VASP (18 atoms): 1,182 s on 16 vCPUs (AMD EPYC).", "r²SCAN+rVV10 single point and bands in VASP (18 atoms): 543 s on 32 vCPUs (Intel Xeon).", "rev-vdW-DF2 relaxation in VASP, 2 runs (3 atoms): 58 to 80 s each on 8 vCPUs (AMD EPYC).", "rev-vdW-DF2 relaxation in VASP (18 atoms): 336 s on 16 vCPUs (AMD EPYC).", "rev-vdW-DF2 single point and bands in VASP (18 atoms): 274 s on 32 vCPUs (Intel Xeon).", "rev-vdW-DF2 single point and bands with spin–orbit coupling in VASP (18 atoms): 1,178 s on 32 vCPUs (AMD EPYC).", "optB86b-vdW relaxation in VASP, 2 runs (3 atoms): 81 to 82 s each on 8 vCPUs (AMD EPYC).", "optB86b-vdW relaxation in VASP (18 atoms): 276 s on 16 vCPUs (AMD EPYC).", "optB86b-vdW single point and bands in VASP (18 atoms): 281 s on 32 vCPUs (AMD EPYC).", "LDA relaxation in VASP, 2 runs (3 atoms): 35 to 49 s each on 8 vCPUs (AMD EPYC).", "LDA relaxation in VASP (18 atoms): 479 s on 16 vCPUs (Intel Xeon).", "LDA single point and bands in VASP (18 atoms): 153 s on 32 vCPUs (AMD EPYC).", "r²SCAN+rVV10 single points with spin in VASP (18 atoms): 1,602 s on 16 vCPUs (AMD EPYC).", "r²SCAN+rVV10 single points of the layers, together and alone, in VASP (18 atoms): 757 s on 16 vCPUs (AMD EPYC).", "HSE06-D3(BJ) single point in VASP (18 atoms): 2,035 s on 32 vCPUs (AMD EPYC)."]}